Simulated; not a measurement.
{"formula": "Hf6NiAl2", "space_group": "P-62m", "property": "Bader charges", "method": {"name": "r²SCAN, with Bader's analysis of the density", "program": "our DFT code", "known_error": "In our tests on over 100 crystals, our DFT code's and VASP's mean charges of an element differed by 0.01 e in the median, and by about 0.3 e at most, in perchlorates, where our DFT code's match a calculation with all the electrons."}, "notes": ["Sites are numbered by element in the order of the structure's list, and are given only where an element's atoms differ by 0.05 e or more.", "A Bader charge is not an oxidation state: in a salt it's usually smaller, and in an alloy it also counts how the atoms share the space.", "Our own script averages the atoms' charges, and gives any maximum of the density on a bond between two like atoms of a non-metal or metalloid to those atoms.", "Electrons between the atoms, as in an electride, count as an atom's unless the density has a maximum there.", "The values leave out spin–orbit coupling."], "structure": {"cell": {"a": 7.816, "c": 3.312}, "sites": [["Hf", "3f", 0.3994, 0, 0], ["Hf", "3g", 0.7466, 0, 0.5], ["Ni", "1a", 0, 0, 0], ["Al", "2d", "1/3", "2/3", 0.5]], "relaxed_in": "r²SCAN", "starting_structure": "a calculated one from the Materials Project"}, "values": {"mean_charges_e": {"Hf": 0.8, "Ni": -2.1, "Al": -1.33}, "charges_of_unlike_sites_e": {"Hf1": 0.74, "Hf2": 0.85}, "mean_basin_volumes_Å3": {"Hf": 18.3, "Ni": 20.3, "Al": 22.6}}, "ground_state": {"method": "r²SCAN", "program": "our DFT code", "energy_above_hull_meV_per_atom": 0, "magnetic_order": "none"}, "run_times": {"this_property": ["Our DFT code, r²SCAN single point with Bader charges (9 atoms, 735 k-points): 55 s on 4 vCPUs (AMD EPYC)."]}}